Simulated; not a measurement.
{"fragment": "SiH3SiH2", "formula": "Si2H5", "face": "Ru(0001)", "about": "Part of a network of reactions for the thermal atomic layer deposition of Ru on itself. The slab was cut from the crystal at rev-vdW-DF2's lattice (a = 2.711, c = 4.276 Å), and is 6.4 Å thick, with its lowest 50% of atoms held. In rev-vdW-DF2's tests of this slab with Cl, CO and an adatom, a finer k-mesh than the energies' moved an energy of adsorption by up to 0.01 eV (0.5%), a wider cell (where the site was the same) by 0.01 eV (0.6%), and more held layers by 0.07 eV (3.3%), where the percentages are of those energies' mean size.", "method": "Plane-wave PAW DFT. rev-vdW-DF2 made the structures and vibrations, from starts that learned potentials proposed, and r²SCAN+rVV10, optB88-vdW and RPBE are single points on those structures. optB88-vdW is close kin to rev-vdW-DF2, so their agreement shows little, and RPBE has no dispersion, so it binds large fragments too weakly. A star marks what is adsorbed. Each fragment is alone in its cell on a clean face, where a film that grows is crowded and rough. Energies are electronic, with no zero-point energy unless they say so. The slab is Ru64, with its lowest 32 atoms held, in a cell of 1.02 nm² by 22.5 Å, with a dipole correction. Its k-mesh is 2×2 shifted for structures and 3×3 shifted for energies, which are extrapolated from a Gaussian smearing of 0.2 eV. Each energy had a search for lower electronic states. rev-vdW-DF2's also tested for a magnet, and the other methods have spin only where it found one. Free molecules and solids were relaxed in rev-vdW-DF2 too, in cells and meshes of their own, and each method has one cutoff for them and the slab. Atoms count as bonded within 1.22 times the sum of their covalent radii plus 0.1 Å, and hollows of different stacking aren't told apart. Wavenumbers are with the slab held still, so by the reduced mass the stretch of a bond to one of its atoms is too low, by up to about half where that atom is much the lighter.", "search": "The learned potential PET-MAD relaxed 40 starts, which were made by docking it at random sites. It then tried 16 changes to the lowest. Another learned potential relaxed 96 more starts. DFT relaxed 2 of the proposed structures.", "known_errors": ["Against 9 binding energies of H, O and small molecules on Ru, Rh and Ir, derived from measurements, the mean absolute error was 0.33 eV (29% of the mean size) in rev-vdW-DF2, 0.49 (43%) in r²SCAN+rVV10, 0.33 (29%) in optB88-vdW and 0.29 (25%) in RPBE. In rev-vdW-DF2, all of them were too strong. RPBE's error is mostly that of NH₃ and two alkanes, which it binds too weakly or not at all. In rev-vdW-DF2, 7 differences between them of over 0.2 eV (0.61 on average) were 25% off, and 100% had the right sign. So rev-vdW-DF2 missed our pass mark (0.2 eV and 25%, with differences under 50% off and 85% right in sign). Trends between faces are barely tested. No measured case had a halogen, a precursor or a large ligand, or was on Mo or a compound.", "A random 75 early fragments were searched again, about three times as hard and from another seed. In rev-vdW-DF2 that found a state over 0.1 eV lower (3% of a mean formation energy) in 6 of them, by at most 0.8 eV. The larger ones among them had had about 50 to 65 starts on PET-MAD, where later ones have 112."], "first_starts_that_became_something_else_on_PET-MAD": {"SiH2SiH2* + H*": 11, "SiH3Si* + 2 H*": 7, "SiH3* + SiH2*": 5, "SiH3SiH* + H*": 4, "others": 3}, "formation_energy_eV": {"reaction": "2 SiH4(g) → SiH3SiH2* + 1.5 H2(g)", "rev-vdW-DF2": -4.57, "r²SCAN+rVV10": -5.2, "optB88-vdW": -4.14, "RPBE": -3.38, "range": "1.82 eV, 42% of their mean size (1.06 eV without RPBE)", "signs": "agree"}, "in_rev-vdW-DF2": {"bonded": "Si to 3 Ru (×2); H to 1 Ru (×3)", "bonds_to_the_slab_Å": {"Si1–Ru(s)": [2.33, 2.41, 2.43], "H3–Ru(s)": [1.71], "Si4–Ru(s)": [2.35, 2.36, 2.42], "H6–Ru(s)": [1.68], "H7–Ru(s)": [1.71]}, "own_bonds_Å": {"Si1–H2": 1.5, "Si1–H3": 1.8, "Si1–Si4": 2.92, "Si4–H5": 1.49, "Si4–H6": 1.89, "Si4–H7": 1.81}, "bader_charge_e": 0.48, "bader_charges_e": {"Si1": 1.26, "H2": -0.61, "H3": -0.37, "Si4": 1.45, "H5": -0.62, "H6": -0.27, "H7": -0.36}, "work_function_eV": {"clean": 5.3, "with_it": 4.83}, "d_band_centre_of_the_bonded_atoms_when_clean_eV": -1.46, "largest_move_of_a_slab_atom_Å": 0.11, "wavenumbers_cm-1": "176 181 196 244 309 351 365 409 463 474 502 547 549 665 806 833 1650 1665 1737 2112 2141", "structure_Å": "Si1 0.00 0.00 1.83; H2 -0.01 0.00 3.33; H3 -1.62 0.79 1.77; Si4 -1.47 -2.53 1.82; H5 -1.49 -2.58 3.32; H6 -1.62 -4.41 1.71; H7 -3.07 -1.69 1.77; Ru(s) -0.09 -1.68 0.10; Ru(s) -1.51 0.73 0.07; Ru(s) 1.27 0.70 0.00; Ru(s) -2.90 -1.68 0.07; Ru(s) -1.49 -4.09 0.06"}, "doubts": ["Some of these results are doubtful; see the notes after them."], "notes_on_the_results": {"doubts": ["In DFT 1 of its 2 starts didn't stay whole, and the lowest of those became SiH2SiH2* + H*, so this minimum may be a high and short-lived one, whose energy is no guide to how strongly the face binds it."]}, "run_times": ["a search for a fragment's poses with the learned potential PET-MAD (71 atoms): 113 s on 16 vCPUs (AMD EPYC).", "relaxations with a learned potential, and not DFT (71 atoms): 19 s on one shared H100.", "rev-vdW-DF2 relaxation of a slab, 3 runs (64 to 71 atoms): 29 to 134 s each on 16 vCPUs (AMD EPYC).", "rev-vdW-DF2 single point on a slab, with a search for lower electronic states, 3 runs (64 to 71 atoms): 16 to 310 s each on 16 vCPUs (AMD EPYC).", "r²SCAN+rVV10 single point on a slab, with a search for lower electronic states, 2 runs (64 to 71 atoms): 130 to 170 s each on 16 vCPUs (AMD EPYC).", "optB88-vdW single point on a slab, with a search for lower electronic states, 2 runs (64 to 71 atoms): 32 to 68 s each on 16 vCPUs (AMD EPYC).", "RPBE single point on a slab, with a search for lower electronic states, 2 runs (64 to 71 atoms): 24 to 44 s each on 16 vCPUs (AMD EPYC).", "rev-vdW-DF2 force constants of an adsorbate by finite differences in the DFT code, 2 runs (71 atoms): 250 to 397 s each on 16 vCPUs (AMD EPYC)."]}